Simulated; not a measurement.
{"material": "amorphous SiO₂/largely crystalline HfO₂ with an oxide layer of 50% Pr and 50% W", "family": "dipole layers between amorphous silica and largely crystalline hafnia", "design": {"dopant": "Pr", "codopant": "W", "share": 50}, "added_cations_1e14_per_cm2": {"Pr": 3.63, "W": 3.63}, "method": "Learned potentials made this structure. NEP89 quenched the two films, and PET-MAD relaxed them, and then, with every mass set to 25 u, melted the middle of the stack at 5000 K, held it at 3200 K for 4.5 ps, cooled it to 1400 K in 9 ps and then to 100 K, and relaxed it. r²SCAN in our DFT code at 500 eV (PAW, Γ point, dipole correction) then relaxed it for up to 12 steps, towards 0.12 eV/Å. Atoms tagged 0 stayed where the potentials put them, and those tagged 2 moved as one body. The undoped stacks' and crystalline oxides' values were calculated beforehand in our DFT code, with the same PAW files. A threshold shift is the vacuum step of a blank, which is the same stack with a layer of HfO₂, less this stack's. The learned potential is poor for open 4f shells, so it melted La in place of Pr, and only the DFT relaxation tells the two apart. There Pr is trivalent, with its 4f electrons held in the core, so their levels are left out of the gap.", "check_against_measurements": "This method missed its check: for six elements, differences between mean shifts were 0.32 V off, where 0.25 was allowed and predicting no change gives 0.44. That supports a large change's direction, and not its size. The other quantities are unchecked. No measured shift was compared for Pr. No measured shift was compared for W.", "limits": "There is no silicon channel, gate metal or fixed charge, and the layer was put at the interface by hand. The potentials have no explicit long-range electrostatics. PET-MAD's energies favour large dipoles more than r²SCAN's do, so it probably exaggerates differences between layers. The slab's free faces can set its gap. The melt's height is fixed by an assumed volume for each oxide, which the added thickness mostly repeats.", "note": "This is one small glass. Its step scatters from glass to glass by 0.6 to 1.2 V, depending on the layer, so only the mean of many is a prediction. A state's shares are as our DFT code divides it among the atoms, and another division would give other shares.", "caution": "Some of these results are doubtful; see the notes after them.", "zero_of_the_shifts": "The blank only adds HfO₂ to HfO₂, which should shift nothing, yet its vacuum step lies 0.26 ± 0.05 V from that of the stack with no layer, for an unknown cause. So the zero of these shifts is unsure by about that much, and those from the blank were mostly more negative than the measured ones.", "threshold_shift_of_all_cells_V": {"mean": -0.408, "standard_error": 0.081, "cells": 127, "mean_from_the_stack_with_no_layer": -0.145}, "r2SCAN": {"vacuum_step_hafnia_less_silica_eV": -1.322, "slab_gap_eV": 3.441, "highest_filled_state_shares": {"O": 0.96, "Si": 0.02, "Hf": 0.0, "W": 0.0, "Pr": 0.02}, "lowest_empty_state_shares": {"O": 0.39, "Si": 0.0, "Hf": 0.07, "W": 0.53, "Pr": 0.01}, "threshold_shift_V": -0.338, "largest_force_left_eV_per_angstrom": 0.101, "dopants": {"Pr": {"effective_coordination_number": 5.47, "oxygen_bond_angstrom": 2.375, "share_of_its_oxygens_on_Si": 0.29, "share_of_its_oxygens_on_Hf": 0.54}, "W": {"effective_coordination_number": 4.67, "oxygen_bond_angstrom": 1.837, "share_of_its_oxygens_on_Si": 0.1, "share_of_its_oxygens_on_Hf": 0.6}}, "Si_O_Si_bridges": 44, "oxygens_on_one_Si": 8, "O_O_bonds": 0}, "structure_from_the_learned_potentials": {"cell_angstrom": [10.5, 10.5, 30.0], "elements": "O O O O O O Si O O O O Si O Si O O O O O O Si Si O O O Si O O Si Si O O Si O O O Si Si O O O Si O Si O Si O O O O O Si Si Si O O Si Si O Si O Si O Si O O O Si O O O Si O Hf Hf O O Hf O Hf Hf O O Hf O O Hf O O O O O Hf Hf Hf O O O O O O Hf O Hf O O O Hf O Hf O Hf Hf Hf O O Hf O O O O O O Hf O O O O O O O O Hf O O O Hf Hf O O Hf Hf O O W O Pr Pr O W O O O O O Pr O W O O Pr O O O O W O O O O", "tags": "01110010100100101010101110010100001011001011010001100111001001001101110112221122112222222111111122212222122211122111112121111222112112212122211111111111111111111111111111", "positions_angstrom": [[5.513, 0.102, 5.556], [9.576, 0.681, 9.861], [10.106, 6.188, 12.276], [5.023, 4.905, 10.685], [1.048, 9.253, 6.32], [4.401, 6.578, 8.444], [4.39, 3.678, 9.754], [0.268, 1.223, 5.515], [5.223, 10.167, 12.151], [9.171, 1.807, 7.501], [7.974, 6.078, 5.387], [3.112, 2.535, 12.173], [6.774, 4.021, 6.365], [9.333, 6.546, 8.129], [10.091, 0.218, 12.467], [2.059, 8.61, 8.633], [7.897, 9.469, 11.253], [5.366, 3.629, 8.447], [9.542, 6.644, 9.729], [2.837, 3.448, 9.006], [5.154, 7.631, 9.385], [8.251, 4.642, 6.165], [1.732, 2.884, 11.392], [7.532, 5.372, 11.955], [3.156, 3.565, 13.466], [6.03, 10.327, 8.57], [4.247, 4.987, 6.402], [6.249, 0.484, 9.98], [10.263, 1.562, 8.653], [2.436, 8.59, 10.197], [8.074, 7.434, 7.574], [4.642, 2.486, 6.148], [9.298, 1.867, 5.881], [9.106, 3.44, 5.443], [3.057, 8.926, 13.182], [2.879, 0.58, 6.055], [6.63, 0.034, 11.469], [8.816, 5.318, 13.024], [4.71, 0.629, 8.029], [7.489, 8.835, 5.46], [3.188, 1.088, 12.853], [4.408, 0.924, 6.439], [1.292, 7.678, 10.99], [3.545, 10.122, 12.263], [7.22, 0.104, 7.516], [5.181, 7.085, 14.289], [5.75, 8.758, 8.333], [9.016, 5.047, 7.555], [2.831, 7.26, 6.499], [7.703, 1.198, 11.985], [2.656, 10.051, 10.862], [1.318, 0.357, 6.435], [1.547, 7.996, 7.226], [1.5, 3.626, 9.961], [3.69, 6.838, 14.854], [1.179, 5.186, 10.275], [7.268, 7.373, 6.14], [4.265, 6.544, 6.822], [6.322, 7.068, 10.341], [5.257, 3.793, 6.834], [1.049, 0.831, 7.972], [6.087, 5.897, 11.463], [5.643, 7.14, 6.18], [7.098, 10.354, 5.904], [4.274, 2.606, 11.013], [3.95, 8.026, 10.396], [0.276, 7.023, 7.508], [9.01, 0.225, 11.321], [5.38, 6.493, 12.81], [0.224, 2.987, 9.243], [8.124, 0.929, 5.243], [0.244, 6.404, 10.792], [1.746, 10.032, 17.579], [0.442, 1.828, 24.326], [0.443, 7.083, 24.325], [5.695, 2.981, 24.748], [9.041, 9.9, 21.083], [4.304, 5.994, 16.869], [9.197, 8.233, 24.749], [9.194, 9.668, 23.221], [9.008, 8.721, 19.375], [2.461, 7.224, 20.527], [2.188, 8.231, 24.751], [7.442, 7.084, 24.33], [7.442, 0.579, 22.74], [3.942, 0.579, 22.738], [2.193, 4.417, 23.228], [5.693, 8.232, 24.757], [9.193, 5.79, 24.698], [5.66, 4.666, 20.996], [2.128, 2.814, 17.085], [3.694, 4.339, 15.98], [5.777, 8.685, 19.328], [2.47, 8.287, 18.683], [5.739, 3.55, 19.011], [9.173, 7.208, 20.823], [7.446, 3.305, 22.933], [3.943, 5.83, 22.743], [0.446, 5.822, 22.745], [7.406, 7.413, 18.96], [0.444, 3.296, 22.936], [3.942, 7.081, 24.329], [5.69, 0.541, 24.695], [2.192, 9.666, 23.22], [4.881, 2.115, 17.902], [0.443, 8.546, 22.926], [2.196, 5.789, 24.699], [5.694, 4.422, 23.224], [4.012, 9.918, 18.916], [3.982, 0.619, 20.666], [0.511, 8.104, 19.318], [5.692, 9.669, 23.225], [9.197, 4.419, 23.227], [7.425, 6.172, 20.706], [5.705, 7.273, 20.896], [5.957, 6.507, 15.593], [1.968, 3.857, 19.041], [5.553, 1.958, 20.585], [2.191, 2.978, 24.756], [5.95, 4.891, 17.477], [3.943, 3.304, 22.939], [2.716, 1.827, 19.547], [2.206, 4.639, 21.017], [4.065, 5.992, 20.588], [5.958, 9.071, 17.09], [9.192, 0.538, 24.693], [3.944, 8.552, 22.94], [0.442, 0.572, 22.741], [1.173, 2.216, 14.752], [8.956, 2.082, 20.817], [7.442, 5.831, 22.745], [5.639, 8.687, 14.309], [7.335, 0.892, 20.596], [9.193, 2.98, 24.753], [5.691, 5.79, 24.698], [3.853, 4.688, 18.933], [7.443, 1.835, 24.322], [0.563, 6.354, 20.605], [7.442, 8.553, 22.939], [2.192, 0.536, 24.692], [3.942, 1.831, 24.324], [3.242, 1.168, 17.569], [2.331, 10.011, 21.118], [7.527, 4.782, 19.31], [5.683, 9.976, 15.61], [9.174, 3.942, 17.654], [0.477, 0.791, 20.429], [9.389, 1.778, 13.997], [9.675, 0.54, 16.009], [2.207, 3.629, 15.118], [4.12, 0.342, 15.846], [2.51, 7.076, 17.187], [5.643, 9.893, 21.064], [7.325, 10.009, 19.143], [0.247, 2.83, 19.313], [8.002, 5.907, 16.733], [0.702, 8.849, 15.425], [10.43, 9.709, 16.827], [0.737, 5.382, 18.915], [9.22, 8.366, 17.185], [1.609, 7.407, 13.989], [9.332, 4.664, 20.942], [8.566, 5.984, 14.465], [4.427, 7.222, 18.739], [1.173, 5.018, 14.975], [8.972, 3.471, 19.396], [6.966, 0.57, 15.198], [9.266, 3.791, 13.141], [7.498, 2.345, 18.95], [9.931, 10.403, 18.56]]}, "structure_after_r2SCAN": {"cell_angstrom": [10.5, 10.5, 30.0], "elements": "O O O O O O Si O O O O Si O Si O O O O O O Si Si O O O Si O O Si Si O O Si O O O Si Si O O O Si O Si O Si O O O O O Si Si Si O O Si Si O Si O Si O Si O O O Si O O O Si O Hf Hf O O Hf O Hf Hf O O Hf O O Hf O O O O O Hf Hf Hf O O O O O O Hf O Hf O O O Hf O Hf O Hf Hf Hf O O Hf O O O O O O Hf O O O O O O O O Hf O O O Hf Hf O O Hf Hf O O W O Pr Pr O W O O O O O Pr O W O O Pr O O O O W O O O O", "tags": "01110010100100101010101110010100001011001011010001100111001001001101110112221122112222222111111122212222122211122111112121111222112112212122211111111111111111111111111111", "positions_angstrom": [[5.513, 0.102, 5.556], [9.59, 0.65, 9.828], [10.197, 6.163, 12.235], [5.054, 4.858, 10.666], [1.048, 9.253, 6.32], [4.401, 6.578, 8.444], [4.387, 3.651, 9.739], [0.268, 1.223, 5.515], [5.258, 10.265, 12.152], [9.171, 1.807, 7.501], [7.974, 6.078, 5.387], [3.106, 2.5, 12.107], [6.774, 4.021, 6.365], [9.333, 6.546, 8.129], [10.124, 0.158, 12.422], [2.059, 8.61, 8.633], [7.893, 9.474, 11.222], [5.366, 3.629, 8.447], [9.568, 6.665, 9.723], [2.837, 3.448, 9.006], [5.189, 7.613, 9.371], [8.251, 4.642, 6.165], [1.722, 2.853, 11.341], [7.654, 5.281, 11.781], [3.206, 3.578, 13.339], [6.03, 10.327, 8.57], [4.247, 4.987, 6.402], [6.264, 0.514, 9.959], [10.263, 1.562, 8.653], [2.492, 8.59, 10.183], [8.074, 7.434, 7.574], [4.642, 2.486, 6.148], [9.298, 1.867, 5.881], [9.106, 3.44, 5.443], [3.17, 8.876, 13.08], [2.879, 0.58, 6.055], [6.661, 0.074, 11.443], [8.9, 5.234, 12.895], [4.71, 0.629, 8.029], [7.489, 8.835, 5.46], [3.161, 1.073, 12.826], [4.408, 0.924, 6.439], [1.364, 7.66, 10.985], [3.58, 10.132, 12.224], [7.22, 0.104, 7.516], [5.351, 7.058, 14.168], [5.75, 8.758, 8.333], [9.016, 5.047, 7.555], [2.831, 7.26, 6.499], [7.764, 1.212, 11.934], [2.71, 10.066, 10.807], [1.318, 0.357, 6.435], [1.547, 7.996, 7.226], [1.494, 3.62, 9.933], [3.857, 6.768, 14.691], [1.219, 5.194, 10.213], [7.268, 7.373, 6.14], [4.265, 6.544, 6.822], [6.387, 7.002, 10.246], [5.257, 3.793, 6.834], [1.049, 0.831, 7.972], [6.196, 5.82, 11.361], [5.643, 7.14, 6.18], [7.098, 10.354, 5.904], [4.277, 2.55, 10.961], [4.004, 8.021, 10.394], [0.276, 7.023, 7.508], [9.04, 0.194, 11.288], [5.555, 6.424, 12.72], [0.207, 2.997, 9.224], [8.124, 0.929, 5.243], [0.296, 6.406, 10.748], [1.952, 9.902, 17.322], [0.674, 1.683, 24.026], [0.675, 6.938, 24.024], [5.927, 2.836, 24.447], [9.285, 9.78, 20.804], [4.451, 5.877, 16.658], [9.428, 8.087, 24.448], [9.425, 9.523, 22.92], [9.235, 8.589, 19.113], [2.685, 7.073, 20.264], [2.42, 8.085, 24.45], [7.674, 6.939, 24.029], [7.674, 0.433, 22.439], [4.174, 0.433, 22.437], [2.425, 4.272, 22.927], [5.925, 8.087, 24.456], [9.425, 5.645, 24.397], [5.904, 4.538, 20.679], [2.264, 2.666, 16.849], [3.783, 4.248, 15.791], [6.002, 8.583, 19.039], [2.679, 8.189, 18.456], [5.951, 3.412, 18.707], [9.38, 7.076, 20.549], [7.678, 3.16, 22.632], [4.175, 5.685, 22.442], [0.678, 5.676, 22.444], [7.614, 7.29, 18.666], [0.676, 3.15, 22.635], [4.174, 6.936, 24.028], [5.922, 0.395, 24.394], [2.424, 9.52, 22.919], [5.053, 1.979, 17.637], [0.674, 8.4, 22.626], [2.427, 5.643, 24.398], [5.926, 4.276, 22.923], [4.235, 9.823, 18.626], [4.206, 0.499, 20.374], [0.731, 7.966, 19.081], [5.924, 9.524, 22.925], [9.428, 4.274, 22.926], [7.646, 6.028, 20.405], [5.935, 7.147, 20.612], [6.112, 6.535, 15.5], [2.182, 3.738, 18.792], [5.776, 1.823, 20.299], [2.423, 2.832, 24.455], [6.125, 4.705, 17.166], [4.175, 3.158, 22.638], [2.903, 1.702, 19.296], [2.431, 4.486, 20.738], [4.302, 5.879, 20.308], [6.191, 9.13, 16.83], [9.424, 0.393, 24.392], [4.176, 8.407, 22.639], [0.674, 0.426, 22.441], [1.164, 2.232, 14.556], [9.179, 1.958, 20.515], [7.674, 5.686, 22.444], [5.828, 8.646, 14.101], [7.563, 0.771, 20.315], [9.425, 2.835, 24.452], [5.923, 5.645, 24.397], [4.062, 4.59, 18.653], [7.675, 1.689, 24.022], [0.772, 6.223, 20.329], [7.674, 8.407, 22.638], [2.423, 0.39, 24.391], [4.174, 1.685, 24.023], [3.41, 1.038, 17.299], [2.561, 9.858, 20.808], [7.775, 4.675, 18.967], [5.884, 9.989, 15.337], [9.377, 3.751, 17.328], [0.708, 0.673, 20.147], [9.378, 1.721, 13.92], [9.814, 0.423, 15.822], [2.242, 3.586, 14.979], [4.282, 0.277, 15.553], [2.653, 6.948, 17.003], [5.861, 9.76, 20.772], [7.564, 9.883, 18.88], [0.47, 2.703, 19.048], [8.14, 5.808, 16.568], [0.879, 8.798, 15.142], [10.623, 9.591, 16.577], [0.923, 5.237, 18.651], [9.446, 8.222, 16.938], [1.762, 7.271, 13.811], [9.535, 4.53, 20.645], [8.596, 5.898, 14.315], [4.649, 7.128, 18.464], [1.252, 5.018, 14.882], [9.197, 3.334, 19.077], [7.141, 0.617, 14.886], [9.383, 3.728, 12.978], [7.707, 2.218, 18.653], [10.165, 10.262, 18.324]]}, "notes_on_the_results": {"known_limit": "Where our DFT code holds a lanthanide's 4f shell in the core, it uses pslibrary's PAW files with an added f projector. That projector was set by agreement with VASP, so a repeat in VASP isn't wholly independent. "}, "run_times": ["melt and quench of 2 cells with the learned potential PET-MAD, 64 runs (170 atoms): 2,576 to 5,684 s each on 4 vCPUs (AMD EPYC, Intel Xeon).", "r²SCAN relaxation in our DFT code, 128 runs (170 atoms): 158 to 1,750 s each on 16 vCPUs (AMD EPYC, Intel Xeon).", "HSE06 single point in our DFT code, 4 runs (170 atoms): 580 to 999 s each on 16 vCPUs (AMD EPYC, Intel Xeon)."]}